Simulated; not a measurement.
{"formula": "SiO2", "space_group": "C2/m", "property": "electric field gradients and quadrupole couplings", "method": {"name": "r²SCAN", "program": "dft", "known_error": "In our tests on 74 crystals, 83 quadrupole couplings of various elements lay typically 10% from the measured ones, and within 25% four times in five, though small ones can be far off."}, "notes": ["The gradients are for atoms at rest. Vzz is the tensor's principal value of largest size. A coupling is the size of eQVzz/h, for the isotope's tabulated quadrupole moment Q (Stone, IAEA, INDC(NDS)-0833, 2021). A site's number counts its element's sites in the structure's order.", "The remaining notes are on the crystal's structure and ground state.", "A real form can lie above another if it is made at high pressure or temperature. DFT can also misrank two forms, as r²SCAN puts rutile above anatase, and hcp Co above bcc.", "The gap in r²SCAN is typically 20 to 30% too narrow, by our tests."], "caution": "Some of these results are doubtful; see the notes after them.", "values": {"sites": {"Si1": {"Vzz_1e21_V_per_m2": -0.97, "asymmetry": 0.42}, "Si2": {"Vzz_1e21_V_per_m2": -0.9, "asymmetry": 0.64}, "Si3": {"Vzz_1e21_V_per_m2": 1.08, "asymmetry": 0.69}, "Si4": {"Vzz_1e21_V_per_m2": -0.88, "asymmetry": 0.94}, "O1": {"Vzz_1e21_V_per_m2": 9.8, "asymmetry": 0.0, "Vzz_axis": "towards a neighbouring Si", "isotope": "17O", "quadrupole_coupling_size_MHz": 6.07, "highest_NQR_line_MHz": 1.82}, "O2": {"Vzz_1e21_V_per_m2": 8.74, "asymmetry": 0.3, "Vzz_axis": "along b", "isotope": "17O", "quadrupole_coupling_size_MHz": 5.41, "highest_NQR_line_MHz": 1.59}, "O3": {"Vzz_1e21_V_per_m2": 9.15, "asymmetry": 0.16, "Vzz_axis": "along b", "isotope": "17O", "quadrupole_coupling_size_MHz": 5.66, "highest_NQR_line_MHz": 1.69}, "O4": {"Vzz_1e21_V_per_m2": 9.39, "asymmetry": 0.16, "Vzz_axis": "along b", "isotope": "17O", "quadrupole_coupling_size_MHz": 5.81, "highest_NQR_line_MHz": 1.73}, "O5": {"Vzz_1e21_V_per_m2": 9.16, "asymmetry": 0.21, "Vzz_axis": "at 17° to its shortest bond (to Si)", "isotope": "17O", "quadrupole_coupling_size_MHz": 5.67, "highest_NQR_line_MHz": 1.69}, "O6": {"Vzz_1e21_V_per_m2": 9.43, "asymmetry": 0.15, "Vzz_axis": "at 16° to its shortest bond (to Si)", "isotope": "17O", "quadrupole_coupling_size_MHz": 5.84, "highest_NQR_line_MHz": 1.74}, "O7": {"Vzz_1e21_V_per_m2": 9.05, "asymmetry": 0.26, "Vzz_axis": "at 20° to its shortest bond (to Si)", "isotope": "17O", "quadrupole_coupling_size_MHz": 5.6, "highest_NQR_line_MHz": 1.66}, "O8": {"Vzz_1e21_V_per_m2": 8.96, "asymmetry": 0.27, "Vzz_axis": "at 20° to its shortest bond (to Si)", "isotope": "17O", "quadrupole_coupling_size_MHz": 5.55, "highest_NQR_line_MHz": 1.64}, "O9": {"Vzz_1e21_V_per_m2": 9.19, "asymmetry": 0.11, "Vzz_axis": "at 16° to its shortest bond (to Si)", "isotope": "17O", "quadrupole_coupling_size_MHz": 5.69, "highest_NQR_line_MHz": 1.7}, "O10": {"Vzz_1e21_V_per_m2": 9.18, "asymmetry": 0.15, "Vzz_axis": "at 17° to its shortest bond (to Si)", "isotope": "17O", "quadrupole_coupling_size_MHz": 5.68, "highest_NQR_line_MHz": 1.7}}}, "structure": {"cell": {"a": 18.711, "b": 13.549, "c": 7.631, "beta": 101.29}, "sites": [["Si", "8j", 0.0147, 0.1123, 0.8006], ["Si", "8j", 0.1449, 0.1151, 0.3991], ["Si", "8j", 0.1625, 0.2044, 0.7686], ["Si", "8j", 0.246, 0.114, 0.1211], ["O", "4g", 0, 0.1232, 0], ["O", "4i", 0.0401, 0, 0.7704], ["O", "4i", 0.1576, 0, 0.4491], ["O", "4i", 0.2695, 0, 0.1503], ["O", "8j", 0.0589, 0.1379, 0.3404], ["O", "8j", 0.0774, 0.1877, 0.7714], ["O", "8j", 0.1778, 0.1803, 0.5722], ["O", "8j", 0.1827, 0.3184, 0.8162], ["O", "8j", 0.185, 0.1423, 0.2366], ["O", "8j", 0.2123, 0.1328, 0.9125]], "relaxed_in": "r²SCAN", "starting_structure": "a measured one from the Crystallography Open Database"}, "ground_state": {"method": "r²SCAN", "program": "dft", "energy_above_hull_meV_per_atom": 20, "magnetic_order": "none"}, "notes_on_the_results": {"notes": ["By Löwdin's projections, O1's p orbital along the axis of Vzz holds 1.60 electrons, and the two across it 1.83 each on average; O4's p orbital along the axis of Vzz holds 1.59 electrons, and the two across it 1.82 each on average; O6's p orbital along the axis of Vzz holds 1.59 electrons, and the two across it 1.82 each on average. These counts move charge from anions to cations, so they compare only between sites with like neighbours, and to about 0.03 electron. In our tests such counts followed large changes of a gradient, but not always those of about 10%.", "Where the asymmetry is near 1, Vzz's sign and axis say little.", "The remaining notes are on the crystal's structure and ground state.", "The crystal lies 20 meV per atom above another structure of this formula, a measured one (COD 9005017) in space group P3_221."]}, "run_times": {"this_property": ["r²SCAN single point with electric field gradients (48 atoms, 45 k-points): 16 s on 16 vCPUs (AMD EPYC).", "r²SCAN single point (48 atoms, 45 k-points): 30 s on 16 vCPUs (AMD EPYC).", "Together these used 12 vCPU-minutes."]}}